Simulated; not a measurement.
{"material": "amorphous Al₀.₆Hf₀.₄O₁.₄₆N₀.₁₆ on GaN", "family": "amorphous insulators on GaN and silicon carbide", "design": {"channel": "GaN", "host": "Al", "guest": "Hf", "share": 0.4, "nitrogen": 0.1}, "what": "one cell of amorphous Al₀.₆Hf₀.₄O₁.₄₆N₀.₁₆", "formula": "Al27Hf18N7O66", "method": "Quenched from the melt with the learned potential PET-MAD, which also gave the vibrations, and relaxed with its cell in r²SCAN (our DFT code). The gap with vibrations is from one snapshot, so its difference from the gap at rest is noisy. A gap is at Γ. It passes over one filled level for every 20 anions, and up to as many empty ones that are spread over fewer than ten atoms. The optical permittivity is from r²SCAN in VASP.", "check_against_measurements": {"summary": "Barriers for holes were compared with 18 photoemission values from three groups, mostly of simple oxides on GaN. A change of insulator within one group's values was 0.63 eV off, against 1.03 eV for predicting no change, but among the metal oxides alone it was hardly better than predicting no change. Barriers for electrons failed the same check (1.6 eV off, no better than no change), and oxynitrides, the interface's own dipole and the other properties are unchecked.", "properties": {"barrier for holes": {"bar": "missed, with an error in a change of 0.63 eV, where 0.5 was allowed and predicting no change gives 1.03", "least_change_taken_as_resolved": "0.65 eV"}}, "failed": {"barrier for electrons": "an error in a change of 1.63 eV, against a bar of 0.50 and 1.60 for predicting no change"}}, "known_limit": "Against 12 measured cases on GaN and SiC, ten of this method's conduction edges were within about 0.8 eV, as often high as low. MgO's was about 3 eV too low, and that of an oxide of Al and Ti 1.5 eV too high. So a change in the barrier for electrons between insulators was no better than predicting none.", "caveats": ["By our own rule, a cell is partly crystallised if its cations' strongest Bragg peak is over half a perfect crystal's. Glassy ones have 0.15 to 0.4 of it, and some lie between.", "The hybrid's gaps of these glasses can miss those of real films by about 2 eV either way. Silica's is 9.9 eV against a measured 8.9 (Afanas'ev and Stesmans, 2000), and MgO's barriers on GaN are 2.3 eV for holes and 0.1 for electrons, against a measured 1.2 and 2.8 (Supardan and colleagues, 2019)."], "quench_ps": 13.8, "partly_crystallised": false, "density_g_cm3": 6.194, "optical_permittivity_zz": 3.671, "gap_ev": {"r2scan": 4.423, "hse06": 5.15, "dielectric_dependent_pbe0": 6.11, "dielectric_dependent_pbe0_with_vibrations": 6.183}, "cations": {"Al": {"anions_around": 4.593, "median_bond_angstrom": 1.842}, "Hf": {"anions_around": 6.722, "median_bond_angstrom": 2.146}}, "largest_force_left_ev_angstrom": 0.038, "structure_from_learned_potential": {"lattice_angstrom": [[11.104, 0.0, 0.0], [0.0, 11.104, 0.0], [0.0, 0.0, 11.104]], "sites_fractional": [["O", 0.5738, 0.3631, 0.2598], ["Al", 0.9948, 0.829, 0.6173], ["O", 0.731, 0.3638, 0.8474], ["O", 0.9361, 0.1592, 0.7553], ["Al", 0.5473, 0.8623, 0.6313], ["O", 0.0068, 0.4046, 0.5029], ["Al", 0.4674, 0.5398, 0.8017], ["O", 0.4258, 0.6484, 0.6841], ["O", 0.0402, 0.1903, 0.5051], ["Al", 0.7591, 0.748, 0.8145], ["O", 0.7461, 0.07, 0.8487], ["O", 0.0862, 0.88, 0.3997], ["N", 0.7758, 0.3009, 0.0846], ["O", 0.9754, 0.7498, 0.2201], ["O", 0.2046, 0.0354, 0.7677], ["O", 0.6637, 0.7452, 0.6672], ["O", 0.4831, 0.6489, 0.2756], ["O", 0.1277, 0.7491, 0.9765], ["Al", 0.0444, 0.4251, 0.8518], ["Al", 0.2016, 0.6355, 0.8849], ["O", 0.4663, 0.9113, 0.7607], ["O", 0.6028, 0.504, 0.6913], ["O", 0.8505, 0.6066, 0.6304], ["O", 0.2062, 0.6703, 0.1946], ["O", 0.9778, 0.2954, 0.9297], ["Al", 0.5868, 0.3843, 0.5766], ["Hf", 0.1605, 0.278, 0.3877], ["O", 0.5333, 0.2387, 0.5511], ["Al", 0.6066, 0.9804, 0.8207], ["Al", 0.2011, 0.0122, 0.6075], ["O", 0.7508, 0.9293, 0.1127], ["Hf", 0.4784, 0.6194, 0.0843], ["O", 0.6807, 0.9435, 0.3946], ["Al", 0.7789, 0.7224, 0.5469], ["Hf", 0.9879, 0.031, 0.4221], ["O", 0.9061, 0.5034, 0.0332], ["O", 0.1002, 0.7191, 0.5828], ["Al", 0.6012, 0.9075, 0.0502], ["O", 0.9762, 0.6069, 0.4264], ["Hf", 0.9173, 0.2742, 0.6052], ["O", 0.2902, 0.6739, 0.455], ["O", 0.8675, 0.8498, 0.5255], ["O", 0.1174, 0.1123, 0.3178], ["Hf", 0.387, 0.1032, 0.0065], ["O", 0.351, 0.2577, 0.3338], ["Hf", 0.6174, 0.5334, 0.3297], ["O", 0.2388, 0.7519, 0.7826], ["Al", 0.7705, 0.4829, 0.7244], ["N", 0.3742, 0.4045, 0.8033], ["Al", 0.3069, 0.8992, 0.7879], ["Al", 0.1588, 0.0817, 0.1729], ["O", 0.8328, 0.1126, 0.5397], ["O", 0.2541, 0.2082, 0.937], ["O", 0.0646, 0.1602, 0.0727], ["N", 0.4957, 0.495, 0.4786], ["Hf", 0.0927, 0.1387, 0.879], ["Al", 0.0038, 0.8303, 0.8926], ["O", 0.501, 0.778, 0.5065], ["O", 0.663, 0.8442, 0.8991], ["O", 0.5444, 0.034, 0.9573], ["O", 0.5569, 0.5351, 0.9389], ["O", 0.2194, 0.4694, 0.3645], ["Al", 0.7154, 0.0088, 0.2544], ["Hf", 0.2776, 0.8519, 0.11], ["O", 0.2995, 0.3358, 0.5401], ["N", 0.905, 0.8324, 0.7603], ["O", 0.4738, 0.7977, 0.0692], ["Hf", 0.0162, 0.3418, 0.1143], ["O", 0.9284, 0.4211, 0.7291], ["O", 0.7102, 0.1637, 0.3161], ["Al", 0.4258, 0.329, 0.2152], ["Al", 0.2705, 0.7121, 0.6251], ["Al", 0.4125, 0.7458, 0.3799], ["N", 0.6526, 0.9909, 0.6524], ["O", 0.4724, 0.0672, 0.4175], ["O", 0.0404, 0.98, 0.6054], ["O", 0.1176, 0.9278, 0.1484], ["O", 0.3055, 0.9357, 0.9494], ["O", 0.8878, 0.0041, 0.2726], ["Al", 0.2621, 0.3814, 0.6893], ["Hf", 0.6468, 0.0872, 0.4857], ["O", 0.0779, 0.5747, 0.7971], ["Al", 0.9435, 0.4598, 0.3543], ["Hf", 0.7292, 0.4834, 0.9988], ["O", 0.0043, 0.9813, 0.942], ["O", 0.6834, 0.639, 0.4586], ["O", 0.7493, 0.3602, 0.5932], ["Hf", 0.3104, 0.3861, 0.9719], ["O", 0.134, 0.3194, 0.7603], ["N", 0.1418, 0.4757, 0.0001], ["O", 0.9819, 0.3103, 0.2939], ["O", 0.1872, 0.3286, 0.1869], ["O", 0.2248, 0.5287, 0.6175], ["O", 0.3677, 0.4733, 0.1495], ["O", 0.7845, 0.437, 0.3234], ["Al", 0.431, 0.003, 0.2796], ["Al", 0.7252, 0.3026, 0.2429], ["Al", 0.5508, 0.628, 0.5777], ["Hf", 0.9325, 0.9022, 0.1262], ["O", 0.0378, 0.5123, 0.2229], ["O", 0.9053, 0.7632, 0.001], ["O", 0.2595, 0.1198, 0.5149], ["O", 0.7705, 0.594, 0.8513], ["N", 0.3197, 0.0456, 0.161], ["O", 0.6512, 0.5709, 0.1418], ["O", 0.5609, 0.9962, 0.1893], ["Al", 0.3921, 0.1985, 0.4799], ["Al", 0.2102, 0.4951, 0.2059], ["O", 0.3568, 0.8602, 0.2889], ["O", 0.4341, 0.2703, 0.0673], ["Al", 0.3227, 0.4968, 0.4828], ["Hf", 0.1062, 0.7139, 0.3615], ["Hf", 0.0242, 0.5509, 0.6125], ["Hf", 0.8064, 0.2259, 0.9222], ["Hf", 0.8366, 0.0074, 0.6973], ["Hf", 0.0196, 0.634, 0.0831], ["O", 0.3471, 0.6007, 0.9441], ["O", 0.2865, 0.8792, 0.6149]]}, "structure_after_r2scan": {"lattice_angstrom": [[10.941, 0.022, -0.078], [0.022, 11.234, -0.003], [-0.078, -0.003, 11.114]], "sites_fractional": [["O", 0.578, 0.3679, 0.2614], ["Al", 0.9958, 0.8268, 0.623], ["O", 0.7337, 0.367, 0.8481], ["O", 0.934, 0.1736, 0.7523], ["Al", 0.5511, 0.8635, 0.631], ["O", 0.0103, 0.4019, 0.5036], ["Al", 0.4676, 0.5411, 0.8018], ["O", 0.4233, 0.6482, 0.6838], ["O", 0.0379, 0.1883, 0.5039], ["Al", 0.7589, 0.7471, 0.8139], ["O", 0.753, 0.0698, 0.858], ["O", 0.0735, 0.8776, 0.3809], ["N", 0.7833, 0.3053, 0.0874], ["O", 0.9633, 0.7191, 0.2337], ["O", 0.2266, 0.0532, 0.7555], ["O", 0.6636, 0.7439, 0.6681], ["O", 0.4826, 0.6493, 0.2746], ["O", 0.1322, 0.7511, 0.9751], ["Al", 0.0498, 0.4306, 0.8544], ["Al", 0.2081, 0.6503, 0.8756], ["O", 0.4706, 0.9101, 0.7604], ["O", 0.604, 0.5063, 0.6913], ["O", 0.853, 0.6059, 0.6312], ["O", 0.2024, 0.6694, 0.1939], ["O", 0.9788, 0.305, 0.9262], ["Al", 0.5857, 0.3851, 0.5776], ["Hf", 0.1598, 0.269, 0.3827], ["O", 0.5367, 0.2382, 0.5525], ["Al", 0.6119, 0.9789, 0.823], ["Al", 0.2062, 0.0177, 0.6013], ["O", 0.7317, 0.9083, 0.1341], ["Hf", 0.4759, 0.6193, 0.085], ["O", 0.6692, 0.9459, 0.3935], ["Al", 0.7805, 0.7215, 0.5501], ["Hf", 0.9811, 0.0309, 0.4253], ["O", 0.9092, 0.5095, 0.0261], ["O", 0.1043, 0.7217, 0.5803], ["Al", 0.5931, 0.901, 0.0484], ["O", 0.9859, 0.5997, 0.4297], ["Hf", 0.9148, 0.2775, 0.6014], ["O", 0.2909, 0.6732, 0.4547], ["O", 0.8716, 0.8436, 0.5227], ["O", 0.102, 0.1084, 0.3101], ["Hf", 0.393, 0.1001, 0.0252], ["O", 0.3573, 0.2538, 0.332], ["Hf", 0.6202, 0.535, 0.3302], ["O", 0.2404, 0.7663, 0.7771], ["Al", 0.774, 0.4858, 0.7257], ["N", 0.3802, 0.4036, 0.8032], ["Al", 0.3108, 0.9115, 0.787], ["Al", 0.1347, 0.0725, 0.1645], ["O", 0.8335, 0.1096, 0.5444], ["O", 0.2649, 0.2053, 0.9425], ["O", 0.0553, 0.159, 0.0593], ["N", 0.4964, 0.4952, 0.4788], ["Hf", 0.1027, 0.1513, 0.8665], ["Al", 0.0029, 0.8436, 0.9019], ["O", 0.5004, 0.7765, 0.5084], ["O", 0.6649, 0.8424, 0.9024], ["O", 0.5442, 0.0293, 0.9565], ["O", 0.5565, 0.5355, 0.9404], ["O", 0.2232, 0.4637, 0.3611], ["Al", 0.698, 0.0154, 0.2558], ["Hf", 0.2682, 0.853, 0.1066], ["O", 0.3041, 0.331, 0.5409], ["N", 0.904, 0.8274, 0.7641], ["O", 0.4652, 0.7974, 0.0708], ["Hf", 0.0141, 0.3398, 0.1122], ["O", 0.9342, 0.4245, 0.7276], ["O", 0.7027, 0.1674, 0.319], ["Al", 0.4299, 0.3299, 0.2177], ["Al", 0.2769, 0.7241, 0.6216], ["Al", 0.4137, 0.7451, 0.3787], ["N", 0.6609, 0.9889, 0.6582], ["O", 0.4675, 0.0632, 0.4249], ["O", 0.0442, 0.9765, 0.6061], ["O", 0.0879, 0.9227, 0.1294], ["O", 0.3028, 0.9408, 0.9504], ["O", 0.8725, 0.0106, 0.2789], ["Al", 0.2667, 0.3797, 0.6882], ["Hf", 0.6472, 0.085, 0.4927], ["O", 0.0879, 0.5758, 0.7976], ["Al", 0.9495, 0.4578, 0.3539], ["Hf", 0.7303, 0.4844, 0.9994], ["O", 0.018, 0.9959, 0.8835], ["O", 0.6843, 0.6399, 0.4599], ["O", 0.7487, 0.3636, 0.593], ["Hf", 0.3164, 0.3808, 0.9705], ["O", 0.1406, 0.321, 0.7649], ["N", 0.1452, 0.4679, 0.0067], ["O", 0.9792, 0.309, 0.2942], ["O", 0.1867, 0.3199, 0.1889], ["O", 0.225, 0.5214, 0.6134], ["O", 0.3691, 0.4704, 0.1477], ["O", 0.7881, 0.4397, 0.3253], ["Al", 0.4157, 0.0044, 0.2862], ["Al", 0.7305, 0.3045, 0.2472], ["Al", 0.5514, 0.628, 0.5791], ["Hf", 0.9133, 0.8727, 0.1703], ["O", 0.0392, 0.505, 0.2196], ["O", 0.9113, 0.7758, 0.0132], ["O", 0.2537, 0.1212, 0.4989], ["O", 0.7706, 0.5957, 0.8521], ["N", 0.2984, 0.0366, 0.1648], ["O", 0.6524, 0.5724, 0.1422], ["O", 0.5402, 0.0139, 0.183], ["Al", 0.3936, 0.1988, 0.4797], ["Al", 0.2095, 0.4856, 0.2023], ["O", 0.3524, 0.8576, 0.2897], ["O", 0.4423, 0.2682, 0.0729], ["Al", 0.3232, 0.4919, 0.482], ["Hf", 0.1105, 0.7105, 0.3669], ["Hf", 0.0299, 0.5488, 0.6114], ["Hf", 0.811, 0.2303, 0.923], ["Hf", 0.8502, 0.0114, 0.7116], ["Hf", 0.0255, 0.6313, 0.0822], ["O", 0.3478, 0.6035, 0.9394], ["O", 0.2916, 0.8859, 0.6061]]}, "run_times": ["r²SCAN and HSE06 on the channel's crystal in our DFT code (4 atoms): 11 s on 16 vCPUs (Intel Xeon).", "melt, quench and vibrations of the glass with PET-MAD, 6 runs (118 atoms): 2,426 to 2,753 s each on 4 vCPUs (AMD EPYC).", "r²SCAN relaxation of the glass in our DFT code, 6 runs (118 atoms): 127 to 663 s each on 16 vCPUs (AMD EPYC, Intel Xeon).", "levels of the glass in our DFT code, once with HSE06 and twice with dielectric-dependent PBE0, 6 runs (118 atoms): 351 to 636 s each on 16 vCPUs (AMD EPYC, Intel Xeon).", "melt and quench of the insulator on the channel with PET-MAD, 10 runs (295 atoms): 734 to 1,758 s each on 16 vCPUs (AMD EPYC, Intel Xeon).", "r²SCAN relaxation of the stack in our DFT code, 10 runs (385 atoms): 354 to 720 s each on 16 vCPUs (AMD EPYC, Intel Xeon)."]}